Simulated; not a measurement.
{"formula": "MnTe2O5", "space_group": "Pbcn", "property": "Bader charges", "method": {"name": "r²SCAN+U (U = 1.7 eV on Mn), with Bader's analysis of the density", "program": "our DFT code", "known_error": "In our tests on over 100 crystals, our DFT code's and VASP's mean charges of an element differed by 0.01 e in the median, and by about 0.3 e at most, in perchlorates, where our DFT code's match a calculation with all the electrons."}, "notes": ["A Bader charge is not an oxidation state: in a salt it's usually smaller, and in an alloy it also counts how the atoms share the space.", "Our own script averages the atoms' charges, and gives any maximum of the density on a bond between two like atoms of a non-metal or metalloid to those atoms.", "The values leave out spin–orbit coupling.", "The remaining notes are on the crystal's structure and ground state.", "A real form can lie above another if it is made at high pressure or temperature. DFT can also misrank two forms, as r²SCAN puts rutile above anatase, and hcp Co above bcc.", "In our tests on oxides of divalent Mn or Ni, the gap in r²SCAN with a U was mostly too narrow, by up to 1.8 eV.", "r²SCAN+U can choose the wrong magnetic order, or give one to a crystal that really has none."], "structure": {"cell": {"a": 7.362, "b": 10.95, "c": 6.164}, "sites": [["Mn", "4c", 0, 0.0572, 0.25], ["Te", "8d", 0.1316, 0.3445, 0.0163], ["O", "4c", 0, 0.4347, 0.25], ["O", "8d", 0.1554, 0.0656, 0.5488], ["O", "8d", 0.1935, 0.2101, 0.1876]], "relaxed_in": "r²SCAN+U (U = 1.7 eV on Mn)", "starting_structure": "a measured one from the Crystallography Open Database"}, "values": {"mean_charges_e": {"Mn": 1.6, "Te": 2.37, "O": -1.27}, "mean_basin_volumes_Å3": {"Mn": 10.3, "Te": 18.1, "O": 15.6}}, "ground_state": {"method": "r²SCAN+U", "program": "our DFT code", "energy_above_hull_meV_per_atom": 13, "magnetic_order": "antiferromagnetic"}, "notes_on_the_results": {"notes": ["The remaining notes are on the crystal's structure and ground state.", "Another structure of this formula, a measured one (COD 9009835) in space group P4_2/nbc, lies 10 meV per atom below the crystal."]}, "run_times": {"this_property": ["Our DFT code, r²SCAN+U single point with Bader charges (32 atoms, 90 k-points, spin-polarised): 64 s on 16 vCPUs (AMD EPYC)."]}}